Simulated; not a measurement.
{"material": "amorphous SiO₂/largely crystalline HfO₂ with an oxide layer of 75% In and 25% Ge", "family": "dipole layers between amorphous silica and largely crystalline hafnia", "design": {"dopant": "Ge", "codopant": "In", "share": 75}, "added_cations_1e14_per_cm2": {"Ge": 1.81, "In": 5.44}, "method": "Learned potentials made this structure. NEP89 quenched the two films, and PET-MAD relaxed them, and then, with every mass set to 25 u, melted the middle of the stack at 5000 K, held it at 3200 K for 4.5 ps, cooled it to 1400 K in 9 ps and then to 100 K, and relaxed it. r²SCAN at 500 eV (PAW, Γ point, dipole correction) then relaxed it for up to 12 steps, towards 0.12 eV/Å. Atoms tagged 0 stayed where the potentials put them, and those tagged 2 moved as one body. The undoped stacks' and crystalline oxides' values were calculated beforehand in the DFT code, with the same PAW files. A threshold shift is the vacuum step of a blank, which is the same stack with a layer of HfO₂, less this stack's.", "check_against_measurements": "This method missed its check: for six elements, differences between mean shifts were 0.32 V off, where 0.25 was allowed and predicting no change gives 0.44. That supports a large change's direction, and not its size. The other quantities are unchecked. No measured shift was compared for Ge. No measured shift was compared for In.", "limits": "There is no silicon channel, gate metal or fixed charge, and the layer was put at the interface by hand. The potentials have no explicit long-range electrostatics. PET-MAD's energies favour large dipoles more than r²SCAN's do, so it probably exaggerates differences between layers. The slab's free faces can set its gap. The melt's height is fixed by an assumed volume for each oxide, which the added thickness mostly repeats.", "note": "This is one small glass. Its step scatters from glass to glass by 0.6 to 1.2 V, depending on the layer, so only the mean of many is a prediction. A state's shares are as the DFT code divides it among the atoms, and another division would give other shares.", "zero_of_the_shifts": "The blank only adds HfO₂ to HfO₂, which should shift nothing, yet its vacuum step lies 0.26 ± 0.05 V from that of the stack with no layer, for an unknown cause. So the zero of these shifts is unsure by about that much, and those from the blank were mostly more negative than the measured ones. This layer's mean shift is negative from the blank and positive from the stack with no layer, so the calculation doesn't show which way it moves a threshold.", "threshold_shift_of_all_cells_V": {"mean": -0.143, "standard_error": 0.076, "cells": 127, "mean_from_the_stack_with_no_layer": 0.118}, "r2SCAN": {"vacuum_step_hafnia_less_silica_eV": -2.002, "slab_gap_eV": 2.515, "highest_filled_state_shares": {"O": 0.96, "Si": 0.03, "Hf": 0.0, "In": 0.01, "Ge": 0.0}, "lowest_empty_state_shares": {"O": 0.51, "Si": 0.01, "Hf": 0.05, "In": 0.39, "Ge": 0.04}, "threshold_shift_V": 0.712, "largest_force_left_eV_per_angstrom": 0.492, "dopants": {"Ge": {"effective_coordination_number": 4.35, "oxygen_bond_angstrom": 1.809, "share_of_its_oxygens_on_Si": 0.0, "share_of_its_oxygens_on_Hf": 0.89}, "In": {"effective_coordination_number": 4.17, "oxygen_bond_angstrom": 2.108, "share_of_its_oxygens_on_Si": 0.5, "share_of_its_oxygens_on_Hf": 0.64}}, "Si_O_Si_bridges": 41, "oxygens_on_one_Si": 14, "O_O_bonds": 0}, "structure_from_the_learned_potentials": {"cell_angstrom": [10.5, 10.5, 29.0], "elements": "O O O Si O Si Si Si Si O O O Si O O Si O O Si O Si O O Si O Si O Si O Si O O O O O Si O O Si O Si O O O O O O Si O O O O O O O Si O Si Si Si Si O Si O O O O O Si O O O O Hf O Hf Hf O O O O O O O O O Hf Hf O O O Hf O Hf O O O O Hf O Hf O O O Hf O Hf Hf O O O O Hf Hf Hf O Hf Hf O Hf O O O Hf Hf Hf O O O Hf O Hf O O O O O O O O Hf O O O O O In O In O Ge O O In O O In O O O O O In In Ge", "tags": "101001111001011111000011000010001111110101010010000100011110101101010100221221221222211121211122222122112111212212211112111122121221112121111222111111111111111111111", "positions_angstrom": [[2.594, 5.285, 10.391], [8.64, 5.703, 7.555], [1.853, 9.665, 9.057], [5.654, 4.928, 6.745], [6.681, 10.021, 8.854], [5.434, 0.494, 8.836], [3.121, 4.692, 11.821], [8.464, 10.084, 16.572], [1.527, 4.783, 9.28], [6.353, 4.644, 8.191], [8.553, 8.902, 7.436], [3.796, 3.3, 11.302], [1.719, 0.686, 8.536], [1.763, 1.982, 12.566], [9.692, 6.266, 11.099], [8.97, 10.251, 11.487], [4.302, 9.851, 8.529], [10.303, 0.592, 11.888], [2.967, 1.622, 5.966], [2.766, 3.223, 5.656], [8.082, 9.222, 8.934], [2.188, 3.916, 8.024], [7.938, 7.825, 9.773], [1.356, 0.898, 11.476], [8.873, 7.211, 5.408], [7.969, 4.474, 8.401], [9.904, 9.843, 5.395], [2.728, 4.519, 6.609], [9.287, 3.868, 12.25], [0.227, 0.651, 5.936], [0.451, 7.987, 6.777], [4.494, 1.259, 5.473], [6.216, 3.045, 12.302], [9.021, 10.188, 9.846], [8.236, 4.427, 9.961], [3.179, 8.766, 8.996], [1.529, 1.472, 9.942], [7.294, 6.684, 12.124], [8.563, 2.838, 6.014], [2.195, 10.055, 11.734], [8.208, 5.837, 5.984], [5.243, 1.373, 10.198], [2.876, 1.287, 7.561], [4.426, 1.173, 12.629], [8.455, 3.114, 7.627], [5.592, 3.574, 5.879], [1.806, 4.68, 12.873], [9.53, 8.482, 6.223], [0.432, 0.506, 7.552], [6.58, 5.996, 5.937], [1.726, 0.815, 5.274], [2.099, 7.574, 12.595], [4.114, 5.325, 6.87], [0.811, 6.047, 8.563], [7.326, 1.817, 5.598], [8.465, 7.347, 11.26], [4.192, 9.118, 13.077], [4.5, 0.052, 13.759], [3.03, 8.697, 11.959], [1.43, 6.865, 7.311], [4.958, 2.231, 11.545], [1.761, 5.754, 6.16], [9.557, 4.657, 10.89], [0.33, 4.037, 10.079], [8.563, 4.352, 5.328], [4.274, 5.515, 12.598], [5.712, 1.647, 7.712], [3.589, 8.244, 10.489], [5.797, 2.002, 6.141], [10.01, 0.28, 16.414], [2.737, 7.598, 7.942], [9.898, 2.016, 5.632], [8.233, 2.974, 21.912], [9.707, 9.972, 23.297], [7.874, 6.565, 17.557], [9.708, 2.973, 23.297], [1.869, 8.222, 22.194], [4.214, 4.329, 19.584], [0.502, 4.721, 23.664], [2.982, 6.472, 21.909], [0.289, 7.175, 17.57], [5.703, 6.474, 21.715], [8.561, 1.224, 23.725], [3.31, 4.723, 23.723], [8.231, 6.476, 21.913], [5.919, 0.357, 14.529], [0.321, 3.317, 19.527], [0.815, 6.559, 19.489], [0.502, 8.223, 23.667], [2.674, 6.599, 18.083], [5.702, 9.973, 21.716], [2.1, 10.09, 19.371], [1.674, 4.756, 20.048], [8.151, 6.485, 19.423], [0.456, 2.972, 21.709], [5.751, 1.222, 23.672], [2.985, 2.973, 21.908], [8.562, 8.225, 23.726], [4.456, 2.972, 23.299], [9.202, 2.279, 18.827], [7.12, 1.224, 22.201], [3.309, 1.224, 23.722], [9.745, 5.147, 19.478], [8.152, 9.666, 18.112], [7.121, 4.724, 22.199], [7.663, 1.025, 16.391], [4.497, 6.052, 18.696], [9.077, 9.739, 19.846], [0.453, 9.972, 21.71], [3.402, 2.235, 17.252], [0.454, 6.473, 21.71], [8.563, 4.725, 23.724], [5.293, 1.197, 16.391], [7.118, 8.224, 22.202], [1.872, 4.721, 22.194], [0.977, 2.133, 15.328], [1.463, 6.386, 14.033], [9.481, 2.313, 16.548], [7.282, 8.37, 20.125], [4.453, 9.972, 23.3], [0.204, 10.426, 19.065], [2.249, 9.439, 17.47], [7.127, 4.743, 19.987], [3.852, 2.441, 19.227], [1.87, 1.223, 22.193], [9.707, 6.473, 23.297], [0.562, 3.413, 17.534], [5.751, 4.722, 23.669], [9.061, 8.689, 11.984], [4.454, 6.471, 23.299], [5.706, 2.972, 21.715], [5.773, 9.687, 19.317], [4.93, 7.909, 19.19], [8.308, 8.91, 15.526], [3.309, 8.223, 23.721], [5.355, 5.265, 17.134], [0.502, 1.224, 23.664], [1.904, 1.747, 19.855], [10.117, 6.214, 14.527], [4.071, 0.387, 19.584], [7.334, 2.869, 19.183], [2.981, 9.973, 21.91], [8.23, 9.974, 21.913], [5.75, 8.223, 23.674], [7.839, 3.671, 17.204], [3.57, 0.408, 15.1], [8.588, 6.892, 15.651], [8.983, 2.629, 14.634], [1.578, 0.046, 15.693], [7.082, 5.432, 14.87], [6.536, 4.382, 16.186], [5.694, 2.268, 18.256], [1.887, 8.251, 20.094], [6.262, 5.15, 12.847], [7.732, 0.506, 12.158], [5.87, 2.973, 15.36], [7.317, 1.784, 13.68], [9.69, 7.826, 19.869], [1.753, 8.237, 15.275], [7.242, 0.951, 20.079], [5.5, 10.081, 17.421], [2.36, 5.486, 15.586], [0.235, 2.998, 13.358], [2.205, 3.605, 16.23], [1.813, 7.71, 16.944]]}, "structure_after_r2SCAN": {"cell_angstrom": [10.5, 10.5, 29.0], "elements": "O O O Si O Si Si Si Si O O O Si O O Si O O Si O Si O O Si O Si O Si O Si O O O O O Si O O Si O Si O O O O O O Si O O O O O O O Si O Si Si Si Si O Si O O O O O Si O O O O Hf O Hf Hf O O O O O O O O O Hf Hf O O O Hf O Hf O O O O Hf O Hf O O O Hf O Hf Hf O O O O Hf Hf Hf O Hf Hf O Hf O O O Hf Hf Hf O O O Hf O Hf O O O O O O O O Hf O O O O O In O In O Ge O O In O O In O O O O O In In Ge", "tags": "101001111001011111000011000010001111110101010010000100011110101101010100221221221222211121211122222122112111212212211112111122121221112121111222111111111111111111111", "positions_angstrom": [[2.666, 5.247, 10.334], [8.64, 5.703, 7.555], [1.916, 9.678, 9.058], [5.654, 4.928, 6.745], [6.681, 10.021, 8.854], [5.421, 0.456, 8.768], [3.252, 4.615, 11.717], [8.642, 9.746, 16.274], [1.547, 4.785, 9.264], [6.353, 4.644, 8.191], [8.553, 8.902, 7.436], [3.868, 3.209, 11.206], [1.719, 0.686, 8.536], [1.872, 1.943, 12.51], [9.742, 6.264, 11.064], [9.05, 10.23, 11.443], [4.336, 9.816, 8.333], [10.379, 0.573, 11.868], [2.967, 1.622, 5.966], [2.766, 3.223, 5.656], [8.082, 9.222, 8.934], [2.188, 3.916, 8.024], [7.942, 7.837, 9.8], [1.435, 0.854, 11.441], [8.873, 7.211, 5.408], [7.969, 4.474, 8.401], [9.904, 9.843, 5.395], [2.728, 4.519, 6.609], [9.306, 3.861, 12.212], [0.227, 0.651, 5.936], [0.451, 7.987, 6.777], [4.494, 1.259, 5.473], [6.286, 2.925, 12.19], [9.071, 10.173, 9.808], [8.236, 4.449, 9.963], [3.236, 8.779, 8.908], [1.535, 1.473, 9.929], [7.406, 6.684, 12.195], [8.563, 2.838, 6.014], [2.275, 10.018, 11.693], [8.208, 5.837, 5.984], [5.178, 1.229, 10.169], [2.876, 1.287, 7.561], [4.488, 1.096, 12.627], [8.455, 3.114, 7.627], [5.592, 3.574, 5.879], [1.972, 4.554, 12.794], [9.53, 8.482, 6.223], [0.432, 0.506, 7.552], [6.58, 5.996, 5.937], [1.726, 0.815, 5.274], [2.087, 7.494, 12.299], [4.114, 5.325, 6.87], [0.811, 6.047, 8.563], [7.326, 1.817, 5.598], [8.528, 7.353, 11.259], [4.255, 8.971, 12.939], [4.605, -0.124, 13.651], [3.093, 8.634, 11.814], [1.43, 6.865, 7.311], [4.999, 2.122, 11.499], [1.761, 5.754, 6.16], [9.582, 4.662, 10.862], [0.358, 4.037, 10.075], [8.563, 4.352, 5.328], [4.417, 5.443, 12.464], [5.712, 1.647, 7.712], [3.731, 8.268, 10.369], [5.797, 2.002, 6.141], [10.204, -0.11, 16.087], [2.737, 7.598, 7.942], [9.898, 2.016, 5.632], [8.49, 2.461, 21.59], [9.964, 9.46, 22.974], [8.113, 6.121, 17.242], [9.966, 2.46, 22.974], [2.127, 7.71, 21.871], [4.525, 3.933, 19.54], [0.76, 4.208, 23.342], [3.24, 5.96, 21.586], [0.608, 6.657, 17.303], [5.961, 5.962, 21.392], [8.819, 0.711, 23.403], [3.568, 4.21, 23.4], [8.488, 5.963, 21.59], [6.044, 0.11, 14.38], [0.563, 2.823, 19.254], [1.109, 6.05, 19.17], [0.759, 7.711, 23.345], [2.98, 6.018, 17.924], [5.96, 9.46, 21.393], [2.455, 9.534, 19.039], [1.959, 4.208, 19.748], [8.448, 5.997, 19.103], [0.714, 2.459, 21.386], [6.008, 0.71, 23.349], [3.242, 2.46, 21.586], [8.82, 7.712, 23.403], [4.714, 2.459, 22.976], [9.466, 1.776, 18.535], [7.377, 0.712, 21.878], [3.567, 0.711, 23.4], [10.004, 4.658, 19.248], [8.425, 9.238, 17.804], [7.379, 4.211, 21.876], [7.894, 0.713, 16.183], [4.788, 5.653, 18.673], [9.402, 9.234, 19.505], [0.711, 9.459, 21.387], [3.613, 2.094, 17.094], [0.712, 5.961, 21.388], [8.82, 4.213, 23.402], [5.417, 0.894, 16.258], [7.375, 7.712, 21.88], [2.129, 4.209, 21.871], [1.173, 1.822, 15.227], [1.503, 6.306, 13.741], [9.757, 1.948, 16.325], [7.542, 7.857, 19.794], [4.711, 9.46, 22.977], [0.543, 9.861, 18.711], [2.626, 8.804, 17.208], [7.376, 4.289, 19.698], [4.043, 2.092, 19.094], [2.128, 0.711, 21.87], [9.964, 5.961, 22.974], [0.738, 3.171, 17.297], [6.009, 4.21, 23.347], [9.174, 8.68, 11.953], [4.712, 5.959, 22.977], [5.963, 2.46, 21.392], [6.047, 9.286, 19.042], [5.048, 7.606, 19.004], [8.365, 8.627, 15.188], [3.566, 7.71, 23.398], [5.578, 4.898, 17.047], [0.759, 0.711, 23.342], [2.121, 1.244, 19.56], [10.199, 5.958, 14.235], [4.339, 0.008, 19.309], [7.589, 2.413, 18.913], [3.239, 9.461, 21.587], [8.488, 9.461, 21.59], [6.007, 7.71, 23.352], [8.07, 3.302, 17.031], [3.699, 0.152, 15.018], [8.636, 6.629, 15.31], [9.141, 2.445, 14.493], [1.753, -0.427, 15.572], [7.199, 5.121, 14.692], [6.775, 4.084, 16.065], [5.892, 1.891, 18.093], [2.148, 7.73, 19.81], [6.408, 5.015, 12.656], [7.802, 0.474, 12.086], [6.085, 2.67, 15.23], [7.362, 1.676, 13.648], [9.969, 7.331, 19.539], [1.857, 7.936, 15.029], [7.5, 0.459, 19.776], [5.756, 9.733, 17.158], [2.45, 5.469, 15.475], [0.263, 2.87, 13.206], [2.366, 3.417, 16.032], [2.153, 7.0, 16.567]]}, "run_times": ["melt and quench of 2 cells with the learned potential PET-MAD, 64 runs (165 atoms): 2,403 to 6,592 s each on 4 vCPUs (AMD EPYC, Intel Xeon).", "r²SCAN relaxation, 128 runs (165 atoms): 144 to 1,420 s each on 16 vCPUs (AMD EPYC, Intel Xeon).", "HSE06 single point, 4 runs (165 atoms): 436 to 690 s each on 16 vCPUs (AMD EPYC, Intel Xeon)."]}